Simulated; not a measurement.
{"formula": "Ba2CaB6O12", "space_group": "R-3", "property": "Seebeck coefficient against doping and temperature", "of": {"carriers": "electrons"}, "method": {"name": "Boltzmann equation at a constant relaxation time, on HSE06's bands with spin–orbit coupling, as our own script fitted them to its levels and r²SCAN's", "program": "The DFT code and BoltzTraP2 26.3.1"}, "notes": ["BoltzTraP2 interpolated the bands from 135 k-points that symmetry leaves distinct, and misses further points near the edges by about 1 meV.", "Each mass is that of one parabolic band with as many electrons and the same conductivity or Seebeck coefficient.", "The values without an axis are for grains of all orientations side by side.", "While one sign of carrier conducts, the coefficient depends on how the relaxation time changes with energy, and not on its length. The second set of values has scattering in proportion to the density of states, which in doped crystals missed measurements by more, nearly always falling short, and sometimes had the wrong sign.", "The highest power factor is sought among the dopings of 10¹⁷ to 10²¹ per cm³ that give the coefficient the carriers' own sign, and leave the Fermi level within 0.5 eV of the gap.", "Doping only moves the Fermi level in the static crystal's bands, which is crude at 10²¹ per cm³. Phonon drag and polarons are left out, and whether the crystal can be so doped or so heated isn't calculated.", "The remaining notes are on the crystal's structure and ground state.", "The gap in r²SCAN is typically 20 to 30% too narrow, by our tests."], "caution": "Some of these results are doubtful; see the notes after them.", "structure": {"cell": {"a": 7.174, "c": 17.61}, "sites": [["Ba", "6c", 0, 0, 0.2084], ["Ca", "3a", 0, 0, 0], ["B", "18f", 0.0462, 0.218, 0.5839], ["O", "18f", 0.0009, 0.25, 0.9131], ["O", "18f", 0.0442, 0.2104, 0.4142]], "relaxed_in": "r²SCAN", "starting_structure": "a measured one from the Crystallography Open Database"}, "values": {"net_doping_per_cm3": [1e+18, 1e+19, 1e+20, 1e+21], "seebeck_coefficient_microvolt_per_K": {"300 K": [-420, -228, -77, null], "600 K": [-511, -315, -137, null], "900 K": [-564, -367, -181, null]}, "seebeck_coefficient_with_scattering_by_density_of_states_microvolt_per_K": {"300 K": [-370, -183, -49, null], "600 K": [-460, -265, -95, null], "900 K": [-511, -314, -131, null]}, "seebeck_coefficient_by_axis_microvolt_per_K": {"a": {"300 K": [-420, -228, -77, null], "600 K": [-510, -314, -136, null], "900 K": [-563, -366, -179, null]}, "c": {"300 K": [-421, -229, -78, null], "600 K": [-512, -316, -139, null], "900 K": [-566, -369, -183, null]}}, "conductivity_over_relaxation_time_1e18_per_ohm_m_s": {"300 K": [0.05, 0.5, 4.7, null], "600 K": [0.048, 0.48, 4.6, null], "900 K": [0.046, 0.46, 4.4, null]}, "conductivity_over_relaxation_time_by_axis_1e18_per_ohm_m_s": {"a": {"300 K": [0.041, 0.4, 3.8, null], "600 K": [0.039, 0.38, 3.7, null], "900 K": [0.036, 0.36, 3.5, null]}, "c": {"300 K": [0.069, 0.69, 6.6, null], "600 K": [0.067, 0.67, 6.4, null], "900 K": [0.064, 0.64, 6.2, null]}}, "fermi_level_above_the_conduction_band_bottom_eV": {"300 K": [-0.06, 0.01, 0.13, null], "600 K": [-0.18, -0.05, 0.11, null], "900 K": [-0.32, -0.13, 0.08, null]}, "conductivity_mass_in_electron_masses": {"300 K": [0.56, 0.57, 0.59, null], "600 K": [0.59, 0.59, 0.61, null], "900 K": [0.62, 0.62, 0.64, null]}, "seebeck_mass_in_electron_masses": {"300 K": [0.57, 0.57, 0.58, null], "600 K": [0.57, 0.57, 0.58, null], "900 K": [0.58, 0.58, 0.58, null]}, "highest_power_factor_over_relaxation_time_1e10_W_per_m_K2_s": {"300 K": 3.2, "600 K": 8.7, "900 K": 15}, "doping_at_that_power_factor_per_cm3": {"300 K": 4e+19, "600 K": 1e+20, "900 K": 2e+20}, "seebeck_coefficient_at_that_power_factor_microvolt_per_K": {"300 K": -130, "600 K": -137, "900 K": -145}, "gap_of_these_bands_eV": 6.83}, "ground_state": {"method": "r²SCAN", "program": "dft", "energy_above_hull_meV_per_atom": 0, "magnetic_order": "none"}, "notes_on_the_results": {"notes": ["The bands are r²SCAN's, corrected by a fit to HSE06's own levels at 34 k-points. Near the edges the fit misses a point that is left out of it by about 4 meV, on average.", "The bands have a gap of 6.83 eV, against a gap of 5.71 eV in r²SCAN with spin–orbit coupling.", "Within 0.3 eV of their bottom, the conduction bands have minima at Γ (one valley).", "A null Seebeck coefficient at one doping is where the Fermi level would lie over 0.5 eV beyond the gap, which wasn't calculated."], "on_the_method": {"known_error": "In our only tests with gaps over 1 eV in r²SCAN, on three oxides and TiCoSb, whose gaps reach 2.2 eV, it fell short of all 14 measured coefficients, typically by a third."}}, "run_times": {"this_property": ["r²SCAN+SOC single point with band energies, 4 runs (21 atoms, 50 k-points): from 10 s (bands at 4 k-points) to 49 s (bands at 117 k-points) on 16 vCPUs (AMD EPYC), summing to 93 s.", "Gaussian-process model of a hybrid's correction to the bands, 3 runs: 1 to 2 s each on 4 vCPUs (Intel Xeon), summing to 4 s.", "HSE06+SOC single point with band energies, 2 runs (21 atoms, 16 k-points, light settings): 1.7 min (bands at 12 k-points) and 2.5 min (bands at 18 k-points) on 16 vCPUs (AMD EPYC).", "BoltzTraP2, band interpolation and Boltzmann transport (21 atoms, 13 bands, 135 irreducible k-points): 6 s on 4 vCPUs (Intel Xeon).", "BoltzTraP2, band interpolation and search for valleys (21 atoms, 13 bands, 135 irreducible k-points): 2 s on 4 vCPUs (Intel Xeon).", "Together these used 93 vCPU-minutes."]}}